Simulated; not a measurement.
{"formula": "Y4RuIn", "space_group": "F-43m", "property": "plasma frequency and Fermi velocity", "method": {"name": "r²SCAN", "program": "The DFT code and BoltzTraP2 26.3.1", "known_error": "In our tests on 28 metals, its plasma frequencies missed the measured ones by 13% in the median and were mostly too high, most of all in the magnets Fe and FeSn, at 1.7 and 2.6 times the measured."}, "notes": ["BoltzTraP2 interpolated the bands from 220 irreducible k-points. The sums over the Fermi surface are at 300 K, without spin–orbit coupling. The plasma frequency is Drude's, unscreened. All electrons are taken to have one mean free path λ, which isn't calculated. Correlations that make electrons heavier are left out."], "values": {"plasma_frequency_eV": 1.33, "rms_fermi_velocity_1e5_m_per_s": 1.57, "resistivity_times_mean_free_path_1e-16_ohm_m2": 46.4}, "structure": {"cell": {"a": 13.652}, "sites": [["Y", "16e", 0.0978, 0.0978, 0.0978], ["Y", "24f", 0.3084, 0, 0], ["Y", "24g", 0.5579, 0.25, 0.25], ["Ru", "16e", 0.8885, 0.8885, 0.8885], ["In", "16e", 0.3324, 0.3324, 0.3324]], "relaxed_in": "r²SCAN", "starting_structure": "a calculated one from the Alexandria database"}, "ground_state": {"method": "r²SCAN", "program": "dft", "energy_above_hull_meV_per_atom": 6, "magnetic_order": "none"}, "notes_on_the_results": {"notes": ["On their own k-mesh, these sums have 0.73 states per eV and atom at the Fermi level."]}, "run_times": {"this_property": ["r²SCAN single point with band energies, 9 runs (24 atoms, 4×4×4 k-mesh): from 10 s (bands at 10 k-points) to 3.9 min (bands at 320 k-points) on 16 vCPUs, summing to 15 min.", "BoltzTraP2, band interpolation and Boltzmann transport, 5 runs (24 atoms, 13 bands): from 3 s (10 irreducible k-points) to 7 s (220 irreducible k-points) on 4 vCPUs (Intel Xeon), summing to 20 s.", "Together these used 3.9 vCPU-hours."]}}